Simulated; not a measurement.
{"formula": "Sc4PTeSe2", "space_group": "P2/m", "property": "Bader charges", "method": {"name": "r²SCAN, with Bader's analysis of the density", "program": "our DFT code", "known_error": "In our tests on over 100 crystals, our DFT code's and VASP's mean charges of an element differed by 0.01 e in the median, and by about 0.3 e at most, in perchlorates, where our DFT code's match a calculation with all the electrons."}, "notes": ["Sites are numbered by element in the order of the structure's list, and are given only where an element's atoms differ by 0.05 e or more.", "A Bader charge is not an oxidation state: in a salt it's usually smaller, and in an alloy it also counts how the atoms share the space.", "Our own script averages the atoms' charges, and gives any maximum of the density on a bond between two like atoms of a non-metal or metalloid to those atoms.", "Electrons between the atoms, as in an electride, count as an atom's unless the density has a maximum there.", "The values leave out spin–orbit coupling."], "structure": {"cell": {"a": 6.743, "b": 3.889, "c": 6.884, "beta": 109.25}, "sites": [["Sc", "2m", 0.2536, 0, 0.7856], ["Sc", "2n", 0.2349, 0.5, 0.2189], ["P", "1a", 0, 0, 0], ["Te", "1f", 0, 0.5, 0.5], ["Se", "1e", 0.5, 0.5, 0], ["Se", "1g", 0.5, 0, 0.5]], "relaxed_in": "r²SCAN", "starting_structure": "a calculated one from the Alexandria database"}, "values": {"mean_charges_e": {"Sc": 1.6, "P": -2.04, "Te": -1.36, "Se": -1.51}, "charges_of_unlike_sites_e": {"Se1": -1.6, "Se2": -1.41}, "mean_basin_volumes_Å3": {"Sc": 11.5, "P": 28.8, "Te": 34.8, "Se": 30.3}}, "ground_state": {"method": "r²SCAN", "program": "our DFT code", "energy_above_hull_meV_per_atom": 60, "magnetic_order": "none"}, "run_times": {"this_property": ["Our DFT code, r²SCAN single point with Bader charges (8 atoms, 560 k-points): 14 s on 16 vCPUs (AMD EPYC)."]}}